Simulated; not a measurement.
{"material": "amorphous Sb₁₀Ge₇Se₈₃", "family": "selector and phase-change alloys", "design": {"base": "Se", "second": "Sb", "second_percent": 10, "third": "Ge", "third_percent": 7, "fourth": null, "fourth_percent": 0}, "nominal_atomic_percent": {"Ge": 7.0, "Sb": 10.0, "Se": 83.0}, "method": "A learned potential (a NEP) cooled 6 melts of about 100 atoms (starting temperature 1200 K) at 0.7 K/ps, under 0.3 GPa, and another, PET-MAD, annealed them. r²SCAN+rVV10 then relaxed each glass's atoms and volume at 0 K. The melts were cooled under a load, which was chosen to bring six trial glasses near their measured densities. So fast a quench leaves more disorder than a real glass has, and the composition may really crystallise or unmix. VASP then calculated the cells in r²SCAN+rVV10 at one k-point, without spin. A cell counts as relaxed if no force is over 0.15 eV/Å. A learned potential proposes how the ions follow a strain or a field, and directions in which it slides are pinned. That can leave one cell's modulus a fifth too high. The moduli are Voigt's averages, an upper bound. Neighbours are counted within 0.4 Å of the sum of their covalent radii but not across four-membered rings, and their means are over the atoms. The mean bond length averages each kind of bond's median. The formation energy is from the elements' crystals and molecules, whose runs had their own cutoff and k-meshes, with no correction. The electrons' responses are plain r²SCAN's. The spectrum is of independent electrons on a finer mesh, with the empty bands raised by HSE06's shift. Tauc's line is fitted where α is 100,000 to 400,000 per cm. The index is at 1550 nm, from that spectrum alone. The index leaves out the defects' absorption, below the Tauc gap or under 0.25 eV in r²SCAN. A nearly gapless cell's index can be a fifth from the others'.", "check_against_measurements": {"summary": "Against measurements on chalcogenide films and glasses, this method's mean error, and its root-mean-square error in a change, were: density 3% low and 4% (32 cases, and 1 with no value); Young's modulus 14% low and 20% (32 cases); index 7% high and 11% (18 cases); dielectric constant κ 4% high and 24% (8 cases, and 2 with no value); Tauc gap 22% low and 29% (27 cases). Over amorphous materials of all sorts, they were 1% high and 2% for 50 bond lengths, and 1% high and 13% for 53 coordination numbers. Between like materials the Tauc gap did no better than predicting no change. There were too few cases to judge dielectric constant κ. No formation energy or thermal conductivity was compared.", "properties": {"density": {"bar": "met", "least_change_taken_as_resolved": "10%"}, "Young's modulus": {"bar": "missed, with an error in a change of 20%, against a bar of 13% and 44% for predicting no change", "least_change_taken_as_resolved": "22%"}, "refractive index": {"bar": "missed, with an error in a change of 11%, against a bar of 3.5% and 22% for predicting no change", "least_change_taken_as_resolved": "13%"}, "mean bond length": {"bar": "missed, with an error in a change of 2.7% among films, against a bar of 2% and 22% for predicting no change", "least_change_taken_as_resolved": "4%"}, "mean coordination number": {"bar": "missed, with an error in a change of 13% (15% among films), against a bar of 10% and 69% for predicting no change", "least_change_taken_as_resolved": "17%"}}, "failed": {"Tauc gap, between like materials": "an error in a change of 29%, against a bar of 9% and 24% for predicting no change"}}, "remarks": ["Tauc's line is fitted to the cells' mean r²SCAN spectrum of independent electrons, raised by that much, where α is 100,000 to 400,000 cm⁻¹."], "density_g_per_cm3": {"mean": 4.478, "standard_error": 0.022, "cells": 6}, "youngs_modulus_gpa": {"mean": 13.931, "standard_error": 0.734, "cells": 6}, "refractive_index": {"mean": 2.786, "standard_error": 0.015, "cells": 4}, "tauc_gap_ev": {"mean": 1.39, "standard_error": 0.028, "cells": 4}, "mean_coordination": {"mean": 2.253, "standard_error": 0.014, "cells": 6}, "mean_bond_length_angstrom": {"mean": 2.444, "standard_error": 0.003, "cells": 6}, "formation_energy_ev_per_atom": {"mean": -0.027, "standard_error": 0.003, "cells": 6}, "reuss_lower_bound_on_youngs_modulus_gpa": 12.576, "neighbours": {"Ge": {"Se": {"number": 4.0, "median_distance_angstrom": 2.386}}, "Sb": {"Se": {"number": 3.183, "median_distance_angstrom": 2.634}}, "Se": {"Ge": {"number": 0.337, "median_distance_angstrom": 2.386}, "Sb": {"number": 0.384, "median_distance_angstrom": 2.634}, "Se": {"number": 1.273, "median_distance_angstrom": 2.361}}}, "spectrum": {"note": "Near and below the gap it includes the defect states that so fast a quench leaves.", "photon_energy_ev": [0.4, 0.9, 1.4, 1.9, 2.4, 2.9, 3.4, 3.9, 4.4], "epsilon_2": [0.0, 2.128, 0.762, 1.743, 4.898, 7.165, 8.225, 8.407, 8.259]}, "notes_on_the_results": {"remarks": ["Cell 1 gave no response to a field. Its gap in r²SCAN is under 0.25 eV, which is too narrow for a finite field.", "Cell 2 gave no response to a field. Its gap in r²SCAN is under 0.25 eV, which is too narrow for a finite field.", "Cell 3 gave no response to a field. Its gap in r²SCAN is under 0.25 eV, which is too narrow for a finite field.", "HSE06's highest filled and lowest empty levels at Γ, which may be a defect's, lie 0.20, 0.22, 0.23, 1.54 eV apart in the cells. It puts the six levels on each side of the gap 0.49 eV further apart, on average, than r²SCAN does.", "The cells' own indices are 2.794, 2.746, 2.818, 2.785, and those cells' mean density is 4.461 g/cm³."]}, "run_times": ["melt and quench on a learned NEP in LAMMPS, and an anneal on PET-MAD-S 1.6, 6 runs (100 atoms): 1,189 to 1,244 s each on 4 vCPUs (AMD EPYC).", "r²SCAN+rVV10 relaxation in VASP, 6 runs (100 atoms): 916 to 5,531 s each on 16 vCPUs (AMD EPYC).", "r²SCAN response to a field in VASP, with no result, 3 runs: 84 to 139 s each on 16 vCPUs (AMD EPYC, Intel Xeon).", "r²SCAN+rVV10 elastic constants in VASP, 6 runs (100 atoms): 688 to 1,558 s each on 16 vCPUs (AMD EPYC, Intel Xeon).", "HSE06 levels in VASP, 4 runs (100 atoms): 169 to 1,362 s each on 16 vCPUs (AMD EPYC, Intel Xeon).", "r²SCAN optical spectrum in VASP, 4 runs (100 atoms): 477 to 900 s each on 16 vCPUs (AMD EPYC).", "r²SCAN response to a field in VASP (100 atoms): 1,349 s on 16 vCPUs (Intel Xeon).", "r²SCAN+rVV10 force constants in VASP (100 atoms): 732 s on 16 vCPUs (AMD EPYC)."]}